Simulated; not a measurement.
{"formula": "Hf6CrGa2", "space_group": "P-62m", "property": "magnetocrystalline anisotropy and orbital moments", "method": {"name": "r²SCAN with spin–orbit coupling, in the projected form, by second variation, summed by tetrahedra", "program": "dft", "known_error": "On 20 ferromagnetic metals in our tests, given their measured structures and orders, it had the measured easy direction for 16 and the anisotropy constant within a factor of two for 10, but another order can reverse its sign. r²SCAN has no unique form for spins that can tilt. On 60 random magnets with small cells, in the DFT code but with smearing, older PAW data and coarser k-meshes, the spin–orbit part in its multicollinear form, which we trust less, differed from the projected form's by a median of 21%, and had the other sign for 6. In the projected form, second variation came within 10% of self-consistent runs for 56 of the 58 of those that had both."}, "notes": ["With so heavy an element, second variation can be a third off a self-consistent result.", "The anisotropy is for 0 K, and includes the dipolar energy. We haven't tested the orbital moments against measurements.", "An element's sites are numbered as they come in the structure.", "The remaining notes are on the crystal's structure and ground state.", "r²SCAN puts the magnetic metals Cr, Fe and Co too low in energy beside many of their compounds, so one that has been made can seem unstable, most of all where that element is among its competing phases.", "r²SCAN can give a metal moments that are too large, or that the real one lacks, and can choose the wrong order."], "values": {"anisotropy_constant_MJ_per_m3": 0.33, "anisotropy_energy_meV_per_magnetic_atom": 0.37, "easy_axis": "[210]", "hard_axis": "c", "direction_is_clear_of_the_k_point_error": true, "orbital_moments_μB": {"spins along [210]": {"Hf1": -0.043, "Cr": -0.094}, "spins along b": {"Hf1": -0.047, "Cr": -0.095}}}, "structure": {"cell": {"a": 7.719, "c": 3.433}, "sites": [["Hf", "3f", 0.3931, 0, 0], ["Hf", "3g", 0.739, 0, 0.5], ["Cr", "1a", 0, 0, 0], ["Ga", "2d", "1/3", "2/3", 0.5]], "relaxed_in": "r²SCAN", "starting_structure": "a calculated one from the Alexandria database"}, "ground_state": {"method": "r²SCAN", "program": "dft", "energy_above_hull_meV_per_atom": 70, "magnetic_order": "antiferromagnetic"}, "notes_on_the_results": {"notes": ["In the calculated order, spins are opposed in all of the Cr–Cr pairs at 3.43 Å. The real crystal's pattern can be another.", "Spin–orbit coupling is added to the collinear state by second variation. In r²SCAN the spin moments within atomic spheres are Hf1 ±0.31 and ±0.26; Cr ±2.42 μB. The magnetic atoms are taken to be those of Cr.", "The easiest direction is [210]. Spins along b cost 0.370 meV per magnetic atom more, and along c, the hardest, 0.695. The barrier between the first two is K = 0.334 MJ/m³, to within about 0.034 from the k-points and how they are summed. The order has less symmetry than the crystal, and this is for the domain whose spins are reversed by the shortest step along [110] and kept by that along b.", "In meV per magnetic atom, the energy along b less that along [210] is made of +0.358 from spin–orbit coupling in second variation with smearing, +0.012 from removing the smearing and −0.001 from the dipolar fields between the atoms (without a sample's shape). Half the change in each element's spin–orbit energy is Hf +0.386, Cr −0.013, Ga −0.052. That splits what two elements cause together equally between them, and would add up to the first part if second order were exact.", "Orbital moments are means over a site's atoms, projected on orthogonalised (Löwdin) atomic orbitals, in second variation, and positive where parallel to the atom's spin.", "The dipolar part is summed over the spin density of the run without spin–orbit coupling. It leaves out each atom's field on itself, taking an atom to be all the points that lie nearest to it. With touching spheres as the atoms, it would be +0.000 meV per magnetic atom, in place of −0.001.", "In its projected form, r²SCAN sees the spin density only along the direction that is being tested, so a tilt of the spins away from that direction has no exchange field.", "The finest k-mesh has 1,080 points. The directions' energies are summed on it by tetrahedra, which have no smearing but converge more slowly with the k-mesh. The density, the spin and orbital moments and the elements' shares have a Gaussian smearing of 0.1 eV. The PAW data and the cutoff, of 528 eV, are the defaults of the DFT code."]}, "run_times": {"this_property": ["r²SCAN single point (18 atoms, 135 k-points, spin-polarised): 2.0 min on 16 vCPUs (Intel Xeon).", "NumPy and SciPy, dipolar sum over the spin density: 17 s on 16 vCPUs (Intel Xeon).", "r²SCAN single point with force-theorem magnetic anisotropy, continued from the converged state (18 atoms, 135 k-points, 1,080-point k-mesh for the non-self-consistent bands, spin-polarised): 11 min on 16 vCPUs (Intel Xeon).", "Together these used 3.6 vCPU-hours."]}}